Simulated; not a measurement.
{"formula": "Y2ScN3", "space_group": "P-3m1", "property": "large polarons", "method": {"name": "r²SCAN, by Fröhlich's model and Feynman's solution of it, from the band masses, the Born charges and the vibrations at Γ", "program": "dft", "known_error": "In our tests on six simple semiconductors and halides, the electrons' coupling lay within 20% of the value that follows from measurements in five (listed by Devreese, arXiv:cond-mat/0004497) and was half of it in CuCl (whose measured phonon we took from memory), and holes, edges of d or f bands and compounds of Pb, Bi or Po weren't tested."}, "notes": ["Masses are in electron masses, at the polar phonons' energy from each band edge, and α is the Fröhlich coupling. The model leaves out short-range forces, which can trap a carrier whatever its α."], "caution": "Some of these results are doubtful; see the notes after them.", "values": {"electron_frohlich_coupling": 0.619, "electron_polaron_binding_meV": 44, "electron_polaron_mass_m_e": 0.26, "hole_frohlich_coupling": 0.87, "hole_polaron_binding_meV": 63, "hole_polaron_mass_m_e": 0.58, "mean_longitudinal_polar_phonon_meV": 71}, "structure": {"cell": {"a": 3.373, "c": 8.256}, "sites": [["Y", "2d", "1/3", "2/3", 0.3266], ["Sc", "1a", 0, 0, 0], ["N", "1b", 0, 0, 0.5], ["N", "2d", "1/3", "2/3", 0.8458]], "relaxed_in": "r²SCAN", "starting_structure": "a calculated one from the Open Quantum Materials Database"}, "ground_state": {"method": "r²SCAN", "program": "dft", "energy_above_hull_meV_per_atom": 51, "magnetic_order": "none"}, "notes_on_the_results": {"notes": ["ε∞ is 9.93 and ε₀ is 69.3, and 1/ε∞ − 1/ε₀, as a mean over directions, is 0.0863. The longitudinal polar modes that screen most lie at about 72 meV.", "Electrons, at M: the conductivity mass is 0.23, and α uses ⟨√m⟩² = 0.27. Summed over the polar modes, α is 0.62, and with a mean phonon of 71 meV the length √(ħ/2mω) is 14.1 Å. The polaron is bound by 44.4 meV, and its mass is 0.26. With the band's anisotropy, the coupling is taken to add to the polaron's mass as α = 0.75 would in a round band. By direction and band, the masses run from about 0.16 to 1.3 or more, so one mass stands for them only roughly.", "Holes, at Γ: the conductivity mass is 0.50, and α uses ⟨√m⟩² = 0.53, over 3 bands. Summed over the polar modes, α is 0.87, and with a mean phonon of 71 meV the length √(ħ/2mω) is 10.0 Å. The polaron is bound by 62.7 meV, and its mass is 0.58. By direction and band, the masses run from about 0.20 to 0.89 or more, so one mass stands for them only roughly.", "With so narrow a calculated gap, ε∞ and a light band's mass can be far off, and the polarons' values with them.", "The remaining notes are on the crystal's structure and ground state.", "In r²SCAN, a gap as narrow as this crystal's is often half the real one, or less."]}, "run_times": {"this_property": ["r²SCAN DFPT Γ-point phonons, permittivity and Born charges with their ground state (6 atoms, 243 k-points, 1,125-point k-mesh for the density and further k-points of its own for the field's response): 87 s on 4 vCPUs (AMD EPYC 9R45).", "r²SCAN single point with band energies, 2 runs (6 atoms, 243 k-points): 6 s (bands at 56 k-points) and 7 s (bands at 98 k-points) on 4 vCPUs (AMD EPYC).", "Together these used 6.7 vCPU-minutes."]}}